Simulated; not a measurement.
{"formula": "MgRh3In2", "space_group": "P4/mmm", "property": "plasma frequency and Fermi velocity", "method": {"name": "r²SCAN", "program": "The DFT code and BoltzTraP2 26.3.1", "known_error": "In our tests on 28 metals, its plasma frequencies missed the measured ones by 13% in the median and were mostly too high, most of all in the magnets Fe and FeSn, at 1.7 and 2.6 times the measured."}, "notes": ["BoltzTraP2 interpolated the bands from 216 irreducible k-points. The sums over the Fermi surface are at 300 K, without spin–orbit coupling. The plasma frequency is Drude's, unscreened. All electrons are taken to have one mean free path λ, which isn't calculated. Correlations that make electrons heavier are left out."], "values": {"plasma_frequency_eV": 4.61, "rms_fermi_velocity_1e5_m_per_s": 7.3, "resistivity_times_mean_free_path_1e-16_ohm_m2": 19.8, "lowest_plasma_frequency_eV": 4.09, "highest_plasma_frequency_eV": 4.84, "resistivity_times_mean_free_path_along_best_axis_1e-16_ohm_m2": 18.3, "resistivity_times_mean_free_path_along_worst_axis_1e-16_ohm_m2": 23.8}, "structure": {"cell": {"a": 3.175, "c": 9.453}, "sites": [["Mg", "1a", 0, 0, 0], ["Rh", "1d", 0.5, 0.5, 0.5], ["Rh", "2h", 0.5, 0.5, 0.1637], ["In", "2g", 0, 0, 0.3272]], "relaxed_in": "r²SCAN", "starting_structure": "a calculated one from the Alexandria database"}, "ground_state": {"method": "r²SCAN", "program": "dft", "energy_above_hull_meV_per_atom": 40, "magnetic_order": "none"}, "notes_on_the_results": {"notes": ["The plasma frequency is 4.84 eV in the ab plane and 4.09 along c, with a root mean square of 4.61. On their own k-mesh, these sums have 0.24 states per eV and atom at the Fermi level.", "The resistivity times λ is 18.3 × 10⁻¹⁶ Ω m² in the ab plane and 23.8 along c, with a harmonic mean of 19.8.", "The remaining notes are on the crystal's structure and ground state.", "The crystal lies 40 meV per atom above another structure of this formula, one built by analogy with a form of ScRh₃In₂, in space group P-3m1."]}, "run_times": {"this_property": ["r²SCAN single point with band energies, 3 runs (6 atoms, 432 k-points): from 13 s (bands at 90 k-points) to 30 s (bands at 216 k-points) on 4 vCPUs (Intel Xeon), summing to 67 s.", "BoltzTraP2, band interpolation and Boltzmann transport, 2 runs (6 atoms, 8 bands): 15 s (216 irreducible k-points) and 21 s (90 irreducible k-points) on 4 vCPUs (AMD EPYC).", "Together these used 6.9 vCPU-minutes."]}}